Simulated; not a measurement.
{"formula": "Li4PuO5", "space_group": "I4/m", "property": "relaxed structure and formation energy", "method": {"name": "r²SCAN+U (U = 1 eV on Pu)", "program": "dft", "known_error": "On 18 oxides and halides of Np and Pu in our tests, each left out of the fit of its elements' energies, it missed measured formation enthalpies by 0.04 eV per atom on average, but, partly against estimated enthalpies, it put some halides 0.05 to 0.27 too low."}, "notes": ["A learned potential took the relaxation's first steps, and DFT finished it. No distortion of lower symmetry was looked for, except any that an order of spins or orbitals brings, so the crystal may be unstable against one.", "The values with spin–orbit coupling rest on a further run, with no atom moved and the spins started along c. All the others leave it out.", "The hull is built from a list of measured and predicted phases of these elements, in the same method. Most of those were relaxed by a learned potential and then loosely by DFT, which in a few left the potential's cell as it was.", "The energies of the metals with a U, and of O₂, F₂ and Cl₂, each have a shift that is fitted to measured formation enthalpies.", "The density takes Pu's mass number as 244.", "A label such as O1 counts that element's sites, in the structure's order.", "The formation energy is relative to bcc Li, Pu's fitted energy and O₂'s fitted energy.", "Our list of phases has no other structure of this formula, so none was compared.", "The moments on plutonium are the spins alone, without the orbital moment, which opposes the spin and is usually as large or larger. The real moments on plutonium, and their order, may be quite different, or they may vanish.", "Plutonium has no stable isotope, so this crystal is radioactive.", "Its gap is called direct or indirect in the zone of the magnetic cell, which is twice as large as the crystal's primitive cell and folds its bands.", "The formation energy isn't corrected for spin–orbit coupling.", "In our tests on NpO₂ and PuO₂, the gap in r²SCAN+U was 0.9 to 1.4 eV too narrow (against the measured gaps in McCleskey et al., J. Appl. Phys. 113, 013515, 2013).", "With spin–orbit coupling a gap in r²SCAN+U is usually too narrow, so it needn't be nearer the real one than the gap without.", "r²SCAN+U can choose the wrong magnetic order, or give one to a crystal that really has none."], "caution": "Some of these results are doubtful; see the notes after them.", "structure": {"cell": {"a": 6.62, "c": 4.446}, "sites": [["Li", "8h", 0.1925, 0.4134, 0], ["Pu", "2a", 0, 0, 0], ["O", "2b", 0, 0, 0.5], ["O", "8h", 0.0875, 0.7131, 0]], "relaxed_in": "r²SCAN+U (U = 1 eV on Pu)", "before_relaxation": {"source": "a calculated one from the Alexandria database", "space_group": "I4/m", "cell": {"a": 6.737, "c": 4.418}, "sites": [["Li", "8h", 0.1912, 0.4101, 0], ["Pu", "2a", 0, 0, 0], ["O", "2b", 0, 0, 0.5], ["O", "8h", 0.0878, 0.7153, 0]]}}, "values": {"formation_energy_eV_per_atom": -2.453, "energy_above_hull_meV_per_atom": 0, "band_gap_eV": 1.48, "gap_is_direct": false, "least_direct_gap_eV": 1.52, "density_g_per_cm3": 6.0, "volume_Å3_per_atom": 9.74, "magnetic_order": "antiferromagnetic", "kind_of_order_is_decided_in_this_method": true, "net_moment_μB_per_formula_unit": 0.0, "band_gap_with_spin_orbit_eV": 1.35, "dimensions_of_bonding": 3, "is_polar": false, "nearest_neighbours_Å": {"Pu–O": 1.99, "Li–O": 2.03}, "neighbours": {"Li": "6 O at 2.03 to 2.25 Å [LiO₆ octahedron, uneven bonds, angles 82 to 95°]", "Pu": "6 O (4 at 1.99 and 2 at 2.22 Å) [PuO₆ octahedron, uneven bonds]", "O1": "4 Li at 2.11 Å and 2 Pu at 2.22 Å", "O2": "1 Pu at 1.99 Å and 5 Li at 2.03 to 2.25 Å"}, "shortest_distances_of_other_pairs_Å": {"Li–Li": 2.8, "Li–Pu": 3.02}, "lowest_mixture_of_other_formulas": [{"formula": "Li5PuO6", "space_group": "C2/m", "share_of_atoms": 0.6, "formation_energy_eV_per_atom": -2.348, "structure_is_from": "Alexandria"}, {"formula": "Li3PuO4", "space_group": "I4/mmm", "share_of_atoms": 0.4, "formation_energy_eV_per_atom": -2.599, "structure_is_by_analogy": true}], "energy_above_that_mixture_meV_per_atom": -4}, "measured": ["Measured: density 5.84 g/cm³ (tetragonal)."], "notes_on_the_results": {"notes": ["Through its 6 O, Li shares edges with 9 Li and 3 Pu, and corners with 5 Li (Li–O–Li 172 to 180°) and 1 Pu. Through its 6 O, Pu shares edges with 12 Li, and corners with 4 Li and 2 Pu (Pu–O–Pu 180°).", "The relaxed crystal is itself among the listed phases, one built by analogy with a form of Li₄NpO₅.", "An order of the f orbitals strains the crystal by up to 0.4% and shifts atoms by up to 0.02 Å, which is averaged out in the structure that is given.", "Occupations of the f shells' natural orbitals, out of 1 for each spin, with U = 1 eV on Pu: Pu, majority 0.99 × 2, 0.54, 0.49, 0.23, 0.22, 0.17 and minority 0.33, 0.32, 0.19, 0.16, 0.14, 0.09, 0.00. These 5f orbitals are found without spin–orbit coupling, which would mix them, so the real states are combinations of them.", "The electrons with a U may settle in several states, and this is the lowest that a search found in this cell. The orbitals with a U have less symmetry than the starting structure, and the atoms were free to follow."]}, "run_times": {"relaxation_and_ground_state": ["The learned potential PET-OMat, first guess at the structure, which DFT may not use (10 atoms): 7 s on 4 vCPUs (Intel Xeon).", "r²SCAN+U single point, 19 runs: from 9 s (10 atoms, 100 k-points, light settings) to 1.7 min (10 atoms, 96 k-points, spin-polarised) on 4 vCPUs (Intel Xeon), summing to 9.5 min.", "r²SCAN+U single point, 5 runs (spin-polarised): from 6 s (10 atoms, 96 k-points) to 29 s (20 atoms, 192 k-points) on 16 vCPUs (Intel Xeon), summing to 69 s.", "r²SCAN+U search for the lowest filling of the orbitals, 3 runs (spin-polarised, light settings): from 17 s (10 atoms, 36 k-points) to 54 s (10 atoms, 45 k-points) on 4 vCPUs (Intel Xeon), summing to 89 s.", "r²SCAN+U relaxation (10 atoms, 96 k-points, spin-polarised, 14 steps): 4.0 min on 4 vCPUs (Intel Xeon).", "r²SCAN+U relaxation, 3 runs (10 atoms, spin-polarised): from 17 s (100 k-points, 3 steps) to 24 s (384 k-points, 2 steps) on 16 vCPUs, summing to 60 s.", "r²SCAN+U single point with band energies, 4 runs (20 atoms, spin-polarised): from 19 s (40 k-points, bands at 13 k-points) to 52 s (192 k-points, bands at 195 k-points) on 16 vCPUs (Intel Xeon), summing to 2.4 min.", "r²SCAN+U+SOC single point with band energies, 2 runs (20 atoms, 40 k-points): 74 s (bands at 13 k-points) and 15 min (with a search for the band edges over many further k-points) on 16 vCPUs (Intel Xeon).", "Together these used 6.4 vCPU-hours."]}}